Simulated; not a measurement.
{"formula": "Li4InAsO6", "space_group": "C2", "property": "point defect", "of": {"defect": "In vacancy"}, "method": {"name": "r²SCAN supercell at one k-point, searched from several starting structures in PBEsol, corrected for its size, and set against HSE06's band edges", "program": "VASP 6.6.1, with our DFT code for the band edges and the permittivity, and pydefect 0.10.1 for the correction", "known_error": "This sort of defect wasn't checked systematically, but donors' levels deeper than 0.1 eV were 0.4 eV from measured ones on average, and anion vacancies' 0.6 eV, and localised holes were up to 0.8 eV too deep; formation energies were 0.5 eV off for Schottky and Frenkel pairs, nearly all in halides, and a like calculation of neutral oxygen vacancies was 0.8 eV off."}, "notes": ["Charges from +3 to −3 were calculated, in a supercell of 96 atoms whose images lie 10.2 Å apart. There, at one mean-value k-point, away from Γ, VASP relaxed 55 defect structures with PBEsol, and then, with r²SCAN, the best at each charge that the defect held. A relaxation stops, often at its first step in the second functional, once it is predicted to gain under 4 meV more in the first or 8 meV in the second, and that gain is counted. One that runs out of steps may have up to 50 meV left. The size correction (after Kumagai and Oba) uses a static permittivity of 12.1 to 18.3 by axis.", "At a charge of −1 or above, the vacancy's holes can bond the anions around it in many ways. So further starting structures brought those anions together, or moved one towards the empty site. The most promising new structures, if any, were also relaxed in r²SCAN, and count where it finds them clearly lower. A still lower one isn't ruled out.", "The remaining notes are on the crystal's structure and ground state.", "The gap in r²SCAN is typically 20 to 30% too narrow, by our tests."], "caution": "Some of these results are doubtful; see the notes after them.", "structure": {"cell": {"a": 5.172, "b": 9.079, "c": 5.083, "beta": 109.05}, "sites": [["Li", "2a", 0, 0, 0], ["Li", "2a", 0, 0.2927, 0], ["Li", "2a", 0, 0.6666, 0], ["Li", "2b", 0, 0.819, 0.5], ["In", "2b", 0, 0.4836, 0.5], ["As", "2b", 0, 0.152, 0.5], ["O", "4c", 0.218, 0.0094, 0.729], ["O", "4c", 0.2222, 0.1524, 0.2791], ["O", "4c", 0.2166, 0.2977, 0.7289]], "relaxed_in": "r²SCAN", "starting_structure": "a calculated one from the Open Quantum Materials Database"}, "values": {"host_band_gap_eV": 4.89, "stable_charges": [2, 1, -2, -3], "further_charges_may_be_stable": true, "transition_levels": [{"charges": "+2/+1", "above_valence_band_eV": 1.14, "below_conduction_band_eV": 3.75}, {"charges": "+1/-2", "above_valence_band_eV": null, "below_conduction_band_eV": null}, {"charges": "-2/-3", "above_valence_band_eV": 2.52, "below_conduction_band_eV": 2.38, "kind": "hole localised at the defect"}], "formation_energy_with_fermi_level_at_valence_band_top_eV": {"+2": 1.86, "+1": 3.0, "0": 4.49, "-1": 6.48, "-2": 7.24, "-3": 9.76}, "formation_energy_with_fermi_level_in_mid_gap_eV": 2.35, "growth_for_these_energies": {"favours_the_defect": "most", "chemical_potentials_from_elements_at_0_K_eV": {"In": -3.17}, "in_equilibrium_with": ["the phases into which the crystal would decompose, in its place", "O₂ gas at 1000 K and 1 bar", "solid LiInO₂ from the Materials Project", "solid Li₂O from the Materials Project"]}, "opposite_growth": {"chemical_potentials_from_elements_at_0_K_eV": {"In": -0.39}, "in_equilibrium_with": ["the phases into which the crystal would decompose, in its place", "solid Li₃AsO₄ from the Materials Project", "solid LiInO₂ from the Materials Project", "solid Li₂O from the Materials Project", "solid InAs from the Materials Project"], "adds_to_formation_energy_eV": 2.78}, "unpaired_electrons": {"+2": 1, "+1": 0, "-2": 1, "-3": 0}, "capture_of_a_carrier": {"charge_before": -2, "captures": "electron", "zero_phonon_line_eV": 2.38, "relaxation_energy_eV": 1.56, "mean_phonon_energy_meV": 64, "huang_rhys_factor": 24.4, "classical_barrier_to_nonradiative_capture_eV": 0.11, "emission_peak_if_radiative_eV": 0.82, "emission_width_at_300_K_eV": 0.81}}, "ground_state": {"method": "r²SCAN", "program": "our DFT code", "energy_above_hull_meV_per_atom": 89, "magnetic_order": "none"}, "notes_on_the_results": {"notes": ["Aligned by the mean electrostatic potential, HSE06's valence-band top lies 0.82 eV below r²SCAN's, and its conduction-band bottom 0.29 eV above r²SCAN's, whose gap is 3.78 eV with the supercell's settings. Unless it is said below, a deep level stays put while those edges move, so its depth changes by that edge's shift.", "The level (+1/−2) isn't settled, since if the localised hole comes out too deep, it comes out too near the valence band. The crossing (+1/−3) doesn't depend on that, and lies 1.69 eV above the valence-band top. At the level (−2/−3) the hole is localised on a single O (one with 1 As and 4 Li neighbours). Its energy is taken from the orbital that it empties, in the distorted cell with that orbital filled, since r²SCAN would spread it out, and moves with the valence-band top from r²SCAN to HSE06.", "At a charge of −3, its 6 nearest O (at first 2.15 Å away) move about 0.05 Å outwards. At a charge of +1, one O atom nearby moves 1.9 Å, into the empty site, and then has 2 O at 1.45 to 1.52 Å. At a charge of +2, with one unpaired electron and 94% of the atoms' spin on three O, one O atom nearby moves 1.9 Å, into the empty site, and then has 2 O at 1.36 Å. At a charge of −2 the defect has the localised hole. 72% of its orbital is on one O, with 19% on another O nearby. The first O's bond to As, of 1.79 Å, lengthens by 0.07 Å, and its 4 bonds to Li, of 1.96 to 2.17 Å, lengthen by between 0.11 and 0.39 Å.", "At a charge of −1 it or the atoms near it can rearrange, but the best such structure that was found misses being stable by 0.65 eV where it comes nearest: its 6 nearest O (at first 2.15 Å away) move by up to 0.2 Å outwards and 0.5 Å inwards, and two O have formed a bond of 1.52 Å.", "These energies put the crystal 89 meV per atom above its competing phases of other formulas, so it is taken as level with them, which narrows the chemical potentials' range or fixes them.", "At a charge of −2 the defect can capture an electron from the conduction-band bottom, which frees 2.38 eV. The atoms then move, by 2.5 amu^½ Å in mass-weighted distance, and give 1.56 eV to phonons, so the emission peaks at 0.82 eV. Of that relaxation, 0.44 eV is the correction for the cell's size, mostly for the ions' polarisation beyond it. The motion and its forces are only those within the cell. By the forces that set off that motion, the phonons' mean energy is 64 meV, and so the Huang–Rhys factor is 24. That makes the band 0.74 eV wide at half its height in the cold, and 0.81 eV at 300 K. The two states' parabolas cross 0.11 eV up, which is the classical barrier to capture without light. Any error in HSE06's gap passes into these energies. Stiff modes rule the phonons' mean energy, so the Huang–Rhys factor is a lower bound. The electron is taken from its band's edge, though by this method it first traps itself in this crystal, by 0.70 eV, which would lower the zero-phonon line by as much. In our tests in GaN, this method's emission peaks were 0.15 to 0.9 eV too low.", "With the Fermi level at the conduction-band bottom, Li on In's site and a distant vacancy of Li together cost 1.3 eV less, so there this vacancy may turn into such a pair. By this method a hole also traps itself in the perfect crystal, by 0.71 eV, so no more than the rest of its depth binds it to the defect.", "These numbers aren't settled, and are only for information. Counted from the valence-band top, the runs put the level (+1/−2) at 1.41 eV.", "O₂ is taken as no richer than at 1000 K and 1 bar, and all else is at 0 K. With the Fermi level less than 1.64 eV below the conduction-band bottom its energy is below zero, so it would form until it had pushed the Fermi level back. No growth is in equilibrium with so unstable a crystal. Its own atoms' chemical potentials are on average 0.09 eV higher than those that are used, and one element's may be many times that, which would shift the formation energies, but not the levels.", "The size correction reaches 2.3 eV, so the energy at a charge of −3 is less sure. Only the nearest neighbours are listed, so longer bonds may be left out. HSE06 often makes so wide a gap too narrow, by a few tenths of an eV or, in the widest, by over 2 eV, so levels may lie further from one edge or both than is given, and one just inside the true gap may be missed. The edges' error also passes into the formation energies of charged states, and of those with a shallow or localised carrier."]}, "run_times": {"this_property": ["Our DFT code, r²SCAN single point (12 atoms, 100 k-points): 17 s on 4 vCPUs (Intel Xeon).", "Our DFT code, HSE06 single point with band energies (12 atoms, 48 k-points, bands at 1 k-point): 2.2 min on 16 vCPUs (Intel Xeon).", "Our DFT code, r²SCAN single point with band energies (12 atoms, 192 k-points, bands at 4 k-points): 28 s on 4 vCPUs (Intel Xeon).", "Our DFT code, r²SCAN DFPT Γ-point phonons, permittivity and Born charges with their ground state (12 atoms, 100 k-points, further k-points of its own for the field's response): 37 s on 16 vCPUs (Intel Xeon).", "pydefect, finite-size charge corrections, 65 runs: 2 to 4 s each on 4 vCPUs, summing to 2.4 min.", "Its runs, timed or not, include those on the perfect crystal, and any on an element, but not those behind its hull of competing phases."]}}